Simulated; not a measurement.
{"formula": "MgRu2Sb", "space_group": "Fm-3m", "property": "Mössbauer parameters", "of": {"nucleus": "121Sb"}, "method": {"name": "r²SCAN", "program": "dft", "known_error": "In our tests its isomer shifts missed 16 measured ones by 0.5 mm/s on average, and its quadrupole couplings missed 83 measured ones of various elements, three of them Sb's, by 10% in the median."}, "notes": ["The parameters are for atoms at rest. Velocities are for the γ ray of 37.13 keV.", "The isomer shift is against InSb, from the density at the nucleus by a straight line that is fitted to the measured shifts of 16 sites. In our tests that line put InSb itself at +0.47 mm/s, and not at zero. How well it ranks similar crystals hasn't been tested.", "The values leave out spin–orbit coupling."], "structure": {"cell": {"a": 6.251}, "sites": [["Mg", "4a", 0, 0, 0], ["Ru", "8c", 0.25, 0.25, 0.25], ["Sb", "4b", 0.5, 0.5, 0.5]], "relaxed_in": "r²SCAN", "starting_structure": "a calculated one from the Materials Project"}, "values": {"sites": {"Sb": {"isomer_shift_mm_per_s": 4.2, "quadrupole_coupling_mm_per_s": 0}}}, "ground_state": {"method": "r²SCAN", "program": "dft", "energy_above_hull_meV_per_atom": 39, "magnetic_order": "none"}, "notes_on_the_results": {"notes": ["By Löwdin's projections, Sb's valence shell holds 1.43 s and 3.44 p electrons. These counts move charge from anions to cations, so they compare only between sites with like neighbours, and to about 0.03 electron. In a few test crystals an s electron was worth about −19 mm/s of shift, and a p electron +1."]}, "run_times": {"this_property": ["r²SCAN single point with electric field gradients, 2 runs (4 atoms): 23 s (19×19×19 k-mesh) and 26 s (25×25×25 k-mesh) on 4 vCPUs (Intel Xeon).", "r²SCAN single point (4 atoms, 15×15×15 k-mesh): 12 s on 4 vCPUs (Intel Xeon).", "Together these used 4.1 vCPU-minutes."]}}